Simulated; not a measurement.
{"formula": "YMoN3", "space_group": "P2_1/m", "property": "Seebeck coefficient against doping and temperature", "of": {"carriers": "holes"}, "method": {"name": "Boltzmann equation at a constant relaxation time, on r²SCAN's bands with spin–orbit coupling", "program": "The DFT code and BoltzTraP2 26.3.1", "known_error": "In our only tests with gaps over 1 eV in r²SCAN, on three oxides and TiCoSb, whose gaps reach 2.2 eV, it fell short of all 14 measured coefficients, typically by a third."}, "notes": ["BoltzTraP2 interpolated the bands from 518 k-points that symmetry leaves distinct, and misses further points near the edges by about 1 meV.", "Each mass is that of one parabolic band with as many holes and the same conductivity or Seebeck coefficient.", "The values without an axis are for grains of all orientations side by side. In so low a symmetry the axes are the conductivity's principal ones, which are found anew at each doping and temperature.", "While one sign of carrier conducts, the coefficient depends on how the relaxation time changes with energy, and not on its length. The second set of values has scattering in proportion to the density of states, which in doped crystals missed measurements by more, nearly always falling short, and sometimes had the wrong sign.", "Doping only moves the Fermi level in the static crystal's bands, which is crude at 10²¹ per cm³. Phonon drag and polarons are left out, and whether the crystal can be so doped or so heated isn't calculated.", "The remaining notes are on the crystal's structure and ground state.", "The gap in r²SCAN is typically 20 to 30% too narrow, by our tests."], "caution": "Some of these results are doubtful; see the notes after them.", "values": {"net_doping_per_cm3": [1e+18, 1e+19, 1e+20, 1e+21], "seebeck_coefficient_microvolt_per_K": {"300 K": [611, 414, 228, 94], "600 K": [724, 526, 330, 153], "900 K": [773, 576, 378, 188]}, "seebeck_coefficient_with_scattering_by_density_of_states_microvolt_per_K": {"300 K": [526, 330, 145, 33], "600 K": [640, 442, 249, 94], "900 K": [704, 510, 314, 139]}, "seebeck_coefficient_by_axis_microvolt_per_K": {"best conducting": {"300 K": [607, 410, 223, 88], "600 K": [716, 518, 322, 145], "900 K": [766, 568, 371, 181]}, "second": {"300 K": [613, 416, 230, 98], "600 K": [729, 531, 336, 159], "900 K": [777, 580, 383, 192]}, "third": {"300 K": [647, 451, 270, 130], "600 K": [770, 572, 375, 187], "900 K": [807, 612, 413, 216]}}, "conductivity_over_relaxation_time_1e18_per_ohm_m_s": {"300 K": [0.03, 0.3, 2.9, 22], "600 K": [0.023, 0.23, 2.2, 19], "900 K": [0.019, 0.19, 1.8, 17]}, "conductivity_over_relaxation_time_by_axis_1e18_per_ohm_m_s": {"best conducting": {"300 K": [0.063, 0.62, 5.9, 43], "600 K": [0.045, 0.45, 4.4, 36], "900 K": [0.035, 0.35, 3.4, 30]}, "second": {"300 K": [0.023, 0.23, 2.2, 17], "600 K": [0.018, 0.18, 1.8, 15], "900 K": [0.015, 0.15, 1.5, 14]}, "third": {"300 K": [0.0054, 0.054, 0.54, 6.2], "600 K": [0.0059, 0.059, 0.59, 6.1], "900 K": [0.0058, 0.058, 0.58, 5.8]}}, "undoped_seebeck_coefficient_microvolt_per_K": {"900 K": 49}, "undoped_seebeck_coefficient_with_scattering_by_density_of_states_microvolt_per_K": {"900 K": -554}, "undoped_seebeck_coefficient_by_axis_microvolt_per_K": {"best conducting": {"900 K": 494}, "second": {"900 K": -238}, "third": {"900 K": -365}}, "undoped_conductivity_over_relaxation_time_1e18_per_ohm_m_s": {"900 K": 0.00078}, "undoped_conductivity_over_relaxation_time_by_axis_1e18_per_ohm_m_s": {"best conducting": {"900 K": 0.001}, "second": {"900 K": 0.00087}, "third": {"900 K": 0.00047}}, "undoped_carriers_of_each_sign_per_cm3": {"900 K": 2.1e+16}, "fermi_level_below_the_valence_band_top_eV": {"300 K": [-0.12, -0.06, 0.01, 0.11], "600 K": [-0.3, -0.18, -0.06, 0.08], "900 K": [-0.52, -0.34, -0.16, 0.04]}, "conductivity_mass_in_electron_masses": {"300 K": [0.93, 0.93, 0.97, 1.3], "600 K": [1.2, 1.2, 1.3, 1.5], "900 K": [1.5, 1.5, 1.5, 1.7]}, "seebeck_mass_in_electron_masses": {"300 K": [2.5, 2.5, 2.6, 3.4], "600 K": [3.0, 3.0, 3.0, 3.2], "900 K": [2.9, 2.9, 2.9, 2.9]}, "highest_power_factor_over_relaxation_time_1e10_W_per_m_K2_s": {"300 K": 20, "600 K": 45, "900 K": 59}, "doping_at_that_power_factor_per_cm3": {"300 K": 6e+20, "600 K": 9e+20, "900 K": 1e+21}, "seebeck_coefficient_at_that_power_factor_microvolt_per_K": {"300 K": 117, "600 K": 162, "900 K": 188}, "gap_of_these_bands_eV": 1.52}, "structure": {"cell": {"a": 5.565, "b": 3.661, "c": 8.011, "beta": 109.86}, "sites": [["Y", "2e", 0.2186, 0.25, 0.1839], ["Mo", "2e", 0.1603, 0.25, 0.6749], ["N", "2e", 0.0766, 0.25, 0.8789], ["N", "2e", 0.497, 0.25, 0.7317], ["N", "2e", 0.9938, 0.25, 0.3905]], "relaxed_in": "r²SCAN", "starting_structure": "a calculated one from the Alexandria database"}, "ground_state": {"method": "r²SCAN", "program": "dft", "energy_above_hull_meV_per_atom": 17, "magnetic_order": "none"}, "notes_on_the_results": {"notes": ["The bands have a gap of 1.52 eV, against a gap of 1.52 eV without spin–orbit coupling.", "Within 0.3 eV of their top, the valence bands have maxima at a point near k = (0.5, 0.27, −0.5) (2 valleys) and at Γ (one valley, 0.07 eV lower). Here k is in the reciprocal axes of the conventional cell. Valleys with a barrier of under 15 meV between them count as one.", "The undoped values hang on the gap, and the coefficient above all on the assumption that electrons and holes have the same relaxation time. At 900 K the two sets disagree even in its sign, so the bands alone don't settle it. At 900 K they hold only for a perfect crystal, since a real one's defects can outnumber so few carriers. At 900 K the coefficient can be tens of μV/K off, since the sums count no state over 18 kT from the Fermi level. At 300 and 600 K the gap is too wide for the sums to give them.", "The highest power factor is sought among the dopings of 10¹⁷ to 10²¹ per cm³ that give the coefficient the carriers' own sign, and leave the Fermi level within 0.5 eV of the gap. At 900 K it is still rising at one of those limits.", "The remaining notes are on the crystal's structure and ground state.", "The crystal lies 17 meV per atom above another structure of this formula, one from the Materials Project in space group C2/c."]}, "run_times": {"this_property": ["r²SCAN+SOC single point with band energies, 3 runs (10 atoms, 60 k-points): from 15 s (bands at 75 k-points) to 29 s (bands at 221 k-points) on 16 vCPUs, summing to 70 s.", "BoltzTraP2, band interpolation and Boltzmann transport (10 atoms, 9 bands, 518 irreducible k-points): 8 s on 4 vCPUs (AMD EPYC).", "BoltzTraP2, band interpolation and search for valleys (10 atoms, 9 bands, 518 irreducible k-points): 5 s on 4 vCPUs (AMD EPYC).", "Together these used 20 vCPU-minutes."]}}